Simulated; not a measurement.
{"formula": "Li2CdSnS4", "space_group": "Pmn2_1", "property": "point defect", "of": {"defect": "F on S's site", "site": ["S", "2a", 0, 0.3424, 0.1089]}, "method": {"name": "HSE06 supercell at one k-point, with the atoms held where r²SCAN left them after a search in PBEsol, and corrected for its size", "program": "VASP 6.6.1, with our DFT code for the band gap and the permittivities, and pydefect 0.10.1 for the correction"}, "notes": ["Only the nearest neighbours are listed, so longer bonds may be left out.", "The remaining notes are on the crystal's structure and ground state.", "The gap in r²SCAN is typically 20 to 30% too narrow, by our tests."], "caution": "Some of these results are doubtful; see the notes after them.", "values": {"host_band_gap_eV": 3.07, "stable_charges": [1, -1], "transition_levels": [{"charges": "+1/-1", "above_valence_band_eV": 2.06, "below_conduction_band_eV": 1.01}]}, "structure": {"cell": {"a": 8, "b": 6.988, "c": 6.536}, "sites": [["Li", "4b", 0.2482, 0.1684, 0], ["Cd", "2a", 0, 0.3419, 0.5], ["Sn", "2a", 0, 0.6698, 0.9977], ["S", "2a", 0, 0.3424, 0.1089], ["S", "2a", 0, 0.6847, 0.63], ["S", "4b", 0.2408, 0.8375, 0.1257]], "relaxed_in": "r²SCAN", "starting_structure": "a measured one from the Crystallography Open Database"}, "ground_state": {"method": "r²SCAN", "program": "our DFT code", "energy_above_hull_meV_per_atom": 0, "magnetic_order": "none"}, "notes_on_the_results": {"notes": ["Charges from +1 to −1 were calculated, in a supercell of 48 atoms whose images lie 9.6 Å apart. There, at one mean-value k-point, away from Γ, VASP relaxed 13 defect structures with PBEsol, and then, with r²SCAN, the best at each charge that the defect held. A relaxation stops, often at its first step in the second functional, once it is predicted to gain under 4 meV more in the first or 8 meV in the second, and that gain is counted. One that runs out of steps may have up to 50 meV left. The size correction (after Kumagai and Oba) uses a static permittivity of 6.5 to 8.2 by axis. Of three sites it is on the one that is lowest at a charge of +1, by 0.07 and 0.07 eV in PBEsol. Its other charges were started only there, and on another site its levels may differ.", "VASP then ran HSE06 on three of the defect's structures and on the perfect cell, with the atoms held. Those are the states that were stable in r²SCAN or might become so, and the hybrid hasn't tested any other charge. The valence-band top is the perfect cell's highest level, moved by r²SCAN's step from its k-point to the true top, and the gap of 3.1 eV is HSE06's by our DFT code. These values leave out spin–orbit coupling, which narrows the ground state's gap by 0.02 eV.", "As the Fermi level rises through the gap, the defect's charge goes from +1 to −1. (+1/−1) lies 2.06 eV above the valence-band top and 1.01 eV below the conduction-band bottom. It takes more than one electron at once (negative U), and there the charge 0 lies 0.10 eV higher.", "Counting from the valence-band top, the study from r²SCAN's energies, in the same gap, has (+1/−1) at 1.97 eV.", "At a charge of +1, it has 2 Li at 2.08 to 2.14 Å and 1 Sn at 2.10 Å, where S had 1 Sn at 2.40 Å, 2 Li at 2.44 Å and 1 Cd at 2.56 Å (of which 1 Cd is now 4.03 Å away), and lies 0.6 Å off the site, and one Cd atom has moved 0.9 Å away from the defect's site. At a charge of −1, it has 2 Li at 1.81 Å and 1 Cd at 2.42 Å, where S had 1 Sn at 2.40 Å, 2 Li at 2.44 Å and 1 Cd at 2.56 Å (of which 1 Sn is now 3.10 Å away), and lies 1.0 Å off the site.", "HSE06 often makes so wide a gap too narrow, by a few tenths of an eV or, in the widest, by over 2 eV, so levels may lie further from one edge or both than is given, and one just inside the true gap may be missed."], "on_the_method": {"known_error": "Twenty donors' levels were 0.13 eV from measured ones on average, but the eight deeper than 0.1 eV were 0.3 off and the worst 1.2."}}, "run_times": {"this_property": ["Our DFT code, r²SCAN single point (16 atoms, 36 k-points): 12 s on 4 vCPUs (Intel Xeon 6975P-C).", "Our DFT code, HSE06 single point (16 atoms, 36 k-points): 82 s on 16 vCPUs (AMD EPYC).", "Our DFT code, r²SCAN single point with band energies (16 atoms, 54 k-points, bands at 4 k-points): 20 s on 4 vCPUs (AMD EPYC).", "Our DFT code, r²SCAN DFPT Γ-point phonons, permittivity and Born charges with their ground state (16 atoms, 48 k-points, further k-points of its own for the field's response): 93 s on 16 vCPUs (Intel Xeon).", "pydefect, finite-size charge corrections, 14 runs: 2 to 3 s each on 4 vCPUs (Intel Xeon), summing to 34 s.", "Its runs, timed or not, include those on the perfect crystal, and the semilocal search for the defect's structures."]}}